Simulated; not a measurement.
{"formula": "Ti5WGa4", "space_group": "P4/mmm", "property": "electric field gradients and quadrupole couplings", "method": {"name": "r²SCAN", "program": "dft", "known_error": "In our tests on 74 crystals, none a known magnet or with a U, 83 quadrupole couplings lay typically 10% from the measured ones, but small ones can be far off, and in four salts with nearly degenerate d orbitals Fe's Mössbauer splittings were mostly 1.6 to 3 times too large."}, "notes": ["The gradients are for atoms at rest. Vzz is the tensor's principal value of largest size. A coupling is the size of eQVzz/h, for the isotope's tabulated quadrupole moment Q (Stone, IAEA, INDC(NDS)-0833, 2021). A site's number counts its element's sites in the structure's order.", "Spin–orbit coupling is left out, which can move the gradients at and beside W. In our tests it moved some heavy elements' by next to nothing, and Bi's in Bi₂Se₃ by over half.", "We haven't compared a gradient at W with measurement, so the known error doesn't cover it.", "The gradients are those of the magnetic state, whose order, uneven filling of the orbitals or slight distortion can give a site a gradient or an asymmetry that the structure's symmetry forbids. Where it makes a site's atoms differ, the largest is given. An NQR line leaves out the hyperfine field of that order, which would split it.", "The remaining notes are on the crystal's structure and ground state.", "r²SCAN can give a metal moments that are too large, or that the real one lacks, and can choose the wrong order."], "caution": "Some of these results are doubtful; see the notes after them.", "values": {"sites": {"Ti1": {"Vzz_1e21_V_per_m2": -2.24, "asymmetry": 0.0, "isotope": "49Ti", "quadrupole_coupling_size_MHz": 13.4, "highest_NQR_line_MHz": 2.87}, "Ti2": {"Vzz_1e21_V_per_m2": -2.15, "asymmetry": 0.0, "isotope": "49Ti", "quadrupole_coupling_size_MHz": 12.9, "highest_NQR_line_MHz": 2.76}, "Ti3": {"Vzz_1e21_V_per_m2": -0.11, "asymmetry": 0.0, "isotope": "49Ti", "quadrupole_coupling_size_MHz": 0.662, "highest_NQR_line_MHz": 0.142}, "W": {"Vzz_1e21_V_per_m2": 10.6, "asymmetry": 0.0}, "Ga1": {"Vzz_1e21_V_per_m2": 2.66, "asymmetry": 0.0, "Vzz_axis": "along c (towards a neighbouring Ga)", "isotope": "69Ga", "quadrupole_coupling_size_MHz": 11.0, "highest_NQR_line_MHz": 5.51}, "Ga2": {"Vzz_1e21_V_per_m2": -1.72, "asymmetry": 0.0, "Vzz_axis": "along c (along its bonds to Ga and W)", "isotope": "69Ga", "quadrupole_coupling_size_MHz": 7.13, "highest_NQR_line_MHz": 3.56}}}, "structure": {"cell": {"a": 3.303, "c": 14.402}, "sites": [["Ti", "1a", 0, 0, 0], ["Ti", "2g", 0, 0, 0.1954], ["Ti", "2g", 0, 0, 0.3984], ["W", "1d", 0.5, 0.5, 0.5], ["Ga", "2h", 0.5, 0.5, 0.0976], ["Ga", "2h", 0.5, 0.5, 0.2998]], "relaxed_in": "r²SCAN", "starting_structure": "a calculated one from the Alexandria database"}, "ground_state": {"method": "r²SCAN", "program": "dft", "energy_above_hull_meV_per_atom": 74, "magnetic_order": "ferrimagnetic"}, "notes_on_the_results": {"notes": ["By Löwdin's projections, Ga1's p orbital along the axis of Vzz holds 0.78 electrons, and the two across it 0.86 each on average; Ga2's p orbital along the axis of Vzz holds 0.89 electrons, and the two across it 0.86 each on average. These counts move charge from anions to cations, so they compare only between sites with like neighbours, and to about 0.03 electron. In our tests an imbalance of under 0.2 electron followed the gradient poorly.", "At Ti1, Ti2, Ti3 and W, a coarser mesh of k-points may change the gradient by up to a quarter, or by 0.04 × 10²¹ V/m² where it is small."]}, "run_times": {"this_property": ["r²SCAN single point with electric field gradients, 2 runs (10 atoms, spin-polarised): 50 s (1,176 k-points) and 72 s (2,592 k-points) on 16 vCPUs (Intel Xeon).", "r²SCAN single point (10 atoms, 576 k-points, spin-polarised): 34 s on 16 vCPUs (Intel Xeon).", "Together these used 42 vCPU-minutes."]}}